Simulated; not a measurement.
{"formula": "Tl2PbBr4", "space_group": "Pbam", "property": "refractive index and optical absorption", "method": {"name": "r²SCAN with spin–orbit coupling, by independent particles, with the shift that would give HSE06's gap without the coupling, and without excitons, local fields or phonons", "program": "dft", "known_error": "In our tests it missed 15 measured gaps of compounds of Tl, Pb or Bi by 0.4 eV on average, mostly too low, and eight refractive indices were 4% too high."}, "notes": ["Each transition is smeared by 0.1 eV, which limits how well an onset is placed.", "If this is a halide perovskite, its gap with the coupling is far too narrow: in our tests by 0.5 eV with germanium, and in static cubic cells by 1.1 to 2.1 with tin and 1.5 with lead.", "The remaining notes are on the crystal's structure and ground state.", "Without spin–orbit coupling, the gap in r²SCAN+rVV10 of a halide of Tl or Pb is typically about 10% too narrow.", "With spin–orbit coupling a gap in r²SCAN+rVV10 is usually too narrow, so it needn't be nearer the real one than the gap without."], "values": {"refractive_index_at_long_wavelengths": 2.23, "electronic_permittivity": 4.99, "refractive_index_at_589_nm": 2.38, "refractive_index_at_589_nm_by_polarisation": {"along a": 2.42, "along b": 2.33, "along c": 2.4}, "birefringence_at_long_wavelengths": 0.068, "birefringence_at_589_nm": 0.087, "abbe_number": 10, "onset_of_direct_absorption_at_1_per_μm_eV": 3.06, "onset_above_band_gap_eV": 0.18, "onset_of_direct_absorption_at_10_per_μm_eV": 3.47, "direct_absorption_at_589_nm_per_μm": 0, "efficiency_of_an_ideal_solar_cell_0.5_μm_thick_by_direct_absorption_percent": 4.1}, "structure": {"cell": {"a": 8.361, "b": 13.059, "c": 4.563}, "sites": [["Tl", "4g", 0.089, 0.3193, 0], ["Pb", "2b", 0, 0, 0.5], ["Br", "4g", 0.2265, 0.0582, 0], ["Br", "4h", 0.1349, 0.7878, 0.5]], "relaxed_in": "r²SCAN+rVV10", "starting_structure": "a guess, made by putting other elements into another crystal's structure, and relaxing or resizing it with learned potentials"}, "ground_state": {"method": "r²SCAN+rVV10", "program": "dft", "energy_above_hull_meV_per_atom": 27, "magnetic_order": "none"}, "notes_on_the_results": {"notes": ["Every transition is moved up by 0.33 eV, which without the coupling would make the least direct gap 3.45 eV, as in HSE06. The coupling narrows r²SCAN's least direct gap by 0.53 eV, to 2.59 eV, which the shift makes 2.92 eV. It narrows r²SCAN's band gap by 0.42 eV, and the same change turns the 3.30 eV in HSE06 into 2.88 eV.", "The polarisations' onsets lie close together: their spread, from where one reaches 1 per μm to where all do, is 0.05 eV.", "Up to 10 eV, the mean ε₂, smoothed by 0.1 eV, has a peak of 7.3 at 5.9 eV.", "Sunlight (AM1.5G) offers 2.6 mA/cm² above the band gap of 2.88 eV, of which a film 500 nm thick on a mirror, with no reflection at its front, absorbs 1.8. With only the radiative loss of a perfect absorber with that gap, a film's efficiency would be 4.1%.", "Without the coupling, by the same functional and shift, absorption would reach 1 per μm at 3.56 eV, which is 0.26 eV above its band gap of 3.30 eV; the spread between polarisations would be 0.15 eV; the index at 589 nm would be 2.29; the Abbe number would be 14.2; a film's efficiency would be 1.1%."]}, "run_times": {"this_property": ["r²SCAN single point, 2 runs (14 atoms): 15 s (24 k-points) and 43 s (72 k-points) on 4 vCPUs (Intel Xeon).", "r²SCAN single point with band energies (14 atoms, 24 k-points, bands at 55 k-points): 10 s on 16 vCPUs (Intel Xeon).", "r²SCAN single point with band energies, 2 runs (14 atoms, 24 k-points): 19 s (bands at 6 k-points) and 53 s (bands at 22 k-points) on 4 vCPUs (Intel Xeon).", "HSE06 single point with band energies (14 atoms, 30 k-points, bands at 5 k-points): 57 s on 32 vCPUs (Intel Xeon).", "r²SCAN+SOC single point with band energies (14 atoms, 24 k-points, with a search for the band edges over many further k-points): 19 s on 16 vCPUs (Intel Xeon).", "r²SCAN+SOC single point with independent-particle optics (14 atoms, 54 k-points, 1,458-point k-mesh for the optics, 306 bands): 22 min on 16 vCPUs (Intel Xeon).", "r²SCAN single point with independent-particle optics (14 atoms, 54 k-points, 1,458-point k-mesh for the optics, 153 bands): 2.0 min on 16 vCPUs (Intel Xeon).", "r²SCAN single point with independent-particle optics (14 atoms, 36 k-points, 18-point k-mesh for the optics, 153 bands, k·p interpolation between the k-points): 2.5 min on 4 vCPUs (Intel Xeon).", "Together these used 7.4 vCPU-hours."]}}